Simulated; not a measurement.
{"formula": "SrSiO3", "space_group": "P2_1/c", "property": "band gap under pressure", "method": {"name": "r²SCAN, from cells of slightly less and more volume with the shape and atoms relaxed, at 0 K", "program": "dft", "known_error": "In our tests of r²SCAN on nine mostly stiff crystals without moments, the gap's dE/d ln V was on average 1.0 eV from the measured one and its dE/dP 7 meV per GPa, though a soft crystal's error per GPa can be many times that."}, "notes": ["The remaining notes are on the crystal's structure and ground state.", "The measured crystal that matches it was made under high pressure, and may be only metastable at normal pressure.", "A real form can lie above another if it is made at high pressure or temperature. DFT can also misrank two forms, as r²SCAN puts rutile above anatase, and hcp Co above bcc.", "The gap in r²SCAN is typically 20 to 30% too narrow, by our tests."], "caution": "The crystal's structure or ground state is in some doubt; see the notes after the results.", "values": {"gap_slope_with_pressure_meV_per_GPa": 68.2, "gap_slope_with_log_volume_eV": -5.83, "least_direct_gap_slope_with_log_volume_eV": -6.09, "hydrostatic_bulk_modulus_GPa": 85.4}, "measured": ["Measured on SrSiO3 (Pm-3m): bulk modulus 211 GPa (diamond-anvil cell P-V data)."], "structure": {"cell": {"a": 7.476, "b": 6.079, "c": 13.487, "beta": 117}, "sites": [["Sr", "4e", 0.2151, 0.0994, 0.1256], ["Sr", "4e", 0.2565, 0.5907, 0.3404], ["Si", "4e", 0.1586, 0.0881, 0.4081], ["Si", "4e", 0.4505, 0.6498, 0.1183], ["O", "4e", 0.0122, 0.6163, 0.8529], ["O", "4e", 0.0564, 0.176, 0.8997], ["O", "4e", 0.3072, 0.0898, 0.3441], ["O", "4e", 0.318, 0.0596, 0.5422], ["O", "4e", 0.3979, 0.629, 0.5471], ["O", "4e", 0.4333, 0.6737, 0.2312]], "relaxed_in": "r²SCAN", "starting_structure": "a measured one from the Crystallography Open Database"}, "ground_state": {"method": "r²SCAN", "program": "dft", "energy_above_hull_meV_per_atom": 26, "band_gap_eV": 5.48, "magnetic_order": "none"}, "notes_on_the_results": {"notes": ["With 2% less and more volume (steps of 0.02 in ln V), and the shape and atoms relaxed, the pressure changes by +1.80 and −1.62 GPa, which is a bulk modulus of 85.4 GPa. Each 1% of volume changes a by 0.28%, b by 0.39% and c by 0.25%, and the angles too.", "The r²SCAN gap changes by +118 meV when squeezed and by −115 meV when stretched, so dE/d ln V is −5.83 eV and dE/dP is 68.2 meV per GPa.", "The least direct gap changes by +123 meV when squeezed and by −121 meV when stretched, so its dE/d ln V is −6.09 eV and its dE/dP is 71.4 meV per GPa.", "The remaining notes are on the crystal's structure and ground state.", "The crystal lies 26 meV per atom above another structure of this formula, a measured one (COD 2006166) in space group C2/c."]}, "run_times": {"this_property": ["r²SCAN relaxation in a fixed cell, 7 runs (40 atoms, 72 k-points): from 28 s (4 steps) to 69 s (7 steps) on 16 vCPUs (AMD EPYC), summing to 5.9 min.", "r²SCAN single point with band energies, 3 runs (40 atoms, 18 k-points, bands at 39 k-points): 17 to 20 s each on 16 vCPUs (AMD EPYC), summing to 55 s.", "Together these used 1.8 vCPU-hours."]}}